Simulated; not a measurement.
{"formula": "YbPd(CO3)2", "space_group": "P-1", "property": "electric field gradients and quadrupole couplings", "method": {"name": "r²SCAN", "program": "dft", "known_error": "In our tests on 74 crystals, none a known magnet or with a U, 83 quadrupole couplings lay typically 10% from the measured ones, but small ones can be far off, and in four salts with nearly degenerate d orbitals Fe's Mössbauer splittings were mostly 1.6 to 3 times too large."}, "notes": ["The gradients are for atoms at rest. Vzz is the tensor's principal value of largest size. A coupling is the size of eQVzz/h, for the isotope's tabulated quadrupole moment Q (Stone, IAEA, INDC(NDS)-0833, 2021). A site's number counts its element's sites in the structure's order.", "Spin–orbit coupling is left out, which can move the gradients at and beside Yb. In our tests it moved some heavy elements' by next to nothing, and Bi's in Bi₂Se₃ by over half.", "The gradients are those of the magnetic state, whose order, uneven filling of the orbitals or slight distortion can give a site a gradient or an asymmetry that the structure's symmetry forbids. Where it makes a site's atoms differ, the largest is given. An NQR line leaves out the hyperfine field of that order, which would split it.", "The remaining notes are on the crystal's structure and ground state.", "r²SCAN binds trivalent Yb too weakly, by about 0.6 eV for each Yb atom beyond its usual error, and divalent YbCl₂ by 0.4, in our tests against measurement. It also puts Yb's filled 4f levels too high, which narrows the gap of a compound of divalent Yb or closes it.", "r²SCAN can give a metal moments that are too large, or that the real one lacks, and can choose the wrong order."], "caution": "Some of these results are doubtful; see the notes after them.", "values": {"sites": {"Yb": {"Vzz_1e21_V_per_m2": null}, "Pd": {"Vzz_1e21_V_per_m2": null}, "C": {"Vzz_1e21_V_per_m2": 2.76, "asymmetry": 0.28}, "O1": {"Vzz_1e21_V_per_m2": 11.9, "asymmetry": 0.79, "Vzz_axis": "towards a neighbouring C", "isotope": "17O", "quadrupole_coupling_size_MHz": 7.37, "highest_NQR_line_MHz": 2.02}, "O2": {"Vzz_1e21_V_per_m2": 12.2, "asymmetry": 0.92, "Vzz_axis": "towards a neighbouring C", "isotope": "17O", "quadrupole_coupling_size_MHz": 7.56, "highest_NQR_line_MHz": 2.02}, "O3": {"Vzz_1e21_V_per_m2": -12.0, "asymmetry": 0.93, "Vzz_axis": "at 88° to its shortest bond (to C)", "isotope": "17O", "quadrupole_coupling_size_MHz": 7.44, "highest_NQR_line_MHz": 1.99}}}, "structure": {"cell": {"a": 4.739, "b": 5.099, "c": 5.845, "alpha": 92.46, "beta": 107.32, "gamma": 114.46}, "sites": [["Yb", "1a", 0, 0, 0], ["Pd", "1g", 0, 0.5, 0.5], ["C", "2i", 0.4719, 0.6843, 0.2394], ["O", "2i", 0.247, 0.3019, 0.7569], ["O", "2i", 0.252, 0.4408, 0.2655], ["O", "2i", 0.4179, 0.9037, 0.2057]], "relaxed_in": "r²SCAN", "starting_structure": "a calculated one from the Alexandria database"}, "ground_state": {"method": "r²SCAN", "program": "dft", "energy_above_hull_meV_per_atom": 48, "magnetic_order": "ferrimagnetic"}, "notes_on_the_results": {"notes": ["In 10²¹ V/m², Vzz comes out as +16.5 (asymmetry 0.98) at Yb. That isn't given as a value, since the f shell may be partly filled, and this calculation can't be relied on for which of its orbitals are filled.", "In 10²¹ V/m², Vzz comes out as −18.9 (asymmetry 0.07) at Pd. That isn't given as a value, since it's what is left of large parts that cancel, on which our codes have disagreed.", "By Löwdin's projections, O1's p orbital along the axis of Vzz holds 1.42 electrons, and the two across it 1.72 each on average; O2's p orbital along the axis of Vzz holds 1.42 electrons, and the two across it 1.72 each on average; O3's p orbital along the axis of Vzz holds 1.80 electrons, and the two across it 1.52 each on average. These counts move charge from anions to cations, so they compare only between sites with like neighbours, and to about 0.03 electron. In our tests such counts followed large changes of a gradient, but not always those of about 10%.", "At C, a coarser mesh of k-points may change the gradient by up to a quarter, or by 0.04 × 10²¹ V/m² where it is small.", "Where the asymmetry is near 1, Vzz's sign and axis say little.", "The remaining notes are on the crystal's structure and ground state.", "Started from a learned potential's guess instead, DFT relaxes the crystal into another form, with space group P-1 and 12.23 Å³ per atom, which is 3 meV per atom lower.", "With an open 4f shell on Yb, the crystal may really have a gap: in our tests r²SCAN left none in NaYbS₂, to which HSE06 gave 2.2 eV.", "Spin–orbit coupling takes the ground state's density of states at the Fermi level from 0.50 to 0.93 per eV per atom. So large a change may come from a sharp peak, and is then unreliable."]}, "run_times": {"this_property": ["r²SCAN single point with electric field gradients, 2 runs (10 atoms, spin-polarised): 11 min (1,620 k-points) and 16 min (3,315 k-points) on 16 vCPUs (Intel Xeon).", "r²SCAN single point (10 atoms, 960 k-points, spin-polarised): 5.5 min on 16 vCPUs (Intel Xeon).", "Together these used 8.5 vCPU-hours."]}}